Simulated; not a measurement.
{"formula": "Ba2MoO4", "space_group": "Immm", "property": "a calculation that gave no result", "of": {"calculation": "magnetocrystalline anisotropy", "settings": {"functional": "r2SCAN", "self-consistent": false}}, "method": {"name": "magnetocrystalline anisotropy, for the crystal as relaxed in r²SCAN+U (U = 2.7 eV on Mo)", "program": "dft"}, "notes": ["The remaining notes are on the crystal's structure and ground state.", "r²SCAN+U can choose the wrong magnetic order, or give one to a crystal that really has none.", "With a U, an order of the d orbitals can distort a crystal far more than it really does."], "caution": "The crystal's structure or ground state is in some doubt; see the notes after the results.", "structure": {"cell": {"a": 3.971, "b": 4.116, "c": 13.548}, "sites": [["Ba", "4i", 0, 0, 0.3523], ["Mo", "2a", 0, 0, 0], ["O", "2b", 0, 0.5, 0.5], ["O", "2d", 0.5, 0, 0.5], ["O", "4i", 0, 0, 0.155]], "relaxed_in": "r²SCAN+U (U = 2.7 eV on Mo)", "starting_structure": "a calculated one, made by putting other elements into a structure from the Materials Project or the Crystallography Open Database and relaxing it with the learned potential PET-OMat"}, "ground_state": {"method": "r²SCAN+U", "program": "dft", "energy_above_hull_meV_per_atom": 14, "magnetic_order": "antiferromagnetic", "kind_of_order_is_decided_in_this_method": false}, "notes_on_the_results": {"notes": ["The anisotropy is not settled, since the spins' response to spin–orbit coupling could not be solved.", "The remaining notes are on the crystal's structure and ground state.", "The crystal's relaxation began in space group I4/mmm with 7 atoms in the primitive cell, and didn't keep that symmetry.", "The crystal lies 14 meV per atom above another structure of this formula, one from Alexandria in space group Immm too but with its atoms arranged differently.", "The magnetic order is undecided, since the states that were compared may fill their orbitals differently.", "Against the structure on which the magnetic orders were first compared, the lowest one's relaxation strains the crystal by up to 1.9%.", "The crystal comes out as a metal with its U, which suits insulators: a U favours moments, and an order of charges or orbitals that would open a gap can be missed."]}, "run_times": {"this_calculation": ["r²SCAN single point with force-theorem magnetic anisotropy, stopped by an error (14 atoms, 225 k-points, spin-polarised): 44 s on 16 vCPUs (AMD EPYC)."]}}